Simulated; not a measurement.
{"formula": "Rb2NiAuBr6", "space_group": "I4/mmm", "property": "refractive index and optical absorption", "method": {"name": "r²SCAN+U+rVV10 by independent particles, moved to HSE06's gap, without excitons, local fields, phonons or spin–orbit coupling", "program": "dft", "known_error": "We have no test on magnets, and in our tests on 54 other crystals with direct gaps over 1.2 eV, it missed the refractive index measured below the gap by 3% on average."}, "notes": ["Spin–orbit coupling, which is left out, may change the gap and this spectrum.", "HSE06 can hold up moments and open a false gap in a compound that is really a metal, as many with one d electron or a mixed valence are.", "The onsets share the error of HSE06's gap. In our tests on 44 magnetic insulators of 3d metals, HSE06 missed the measured gap, mostly an edge of absorption, by 0.7 eV on average, and was usually too wide.", "The remaining notes are on the crystal's structure and ground state.", "In our tests on five chlorides and bromides, the gap in r²SCAN with a U was up to 1.5 eV too narrow.", "r²SCAN+U+rVV10 can choose the wrong magnetic order, or give one to a crystal that really has none."], "caution": "Some of these results are doubtful; see the notes after them.", "values": {"refractive_index_at_long_wavelengths": 2.48, "electronic_permittivity": 6.15, "refractive_index_at_589_nm": 2.56, "refractive_index_at_589_nm_by_polarisation": {"across c": 2.7, "along c": 2.27}, "birefringence_at_long_wavelengths": 0.474, "birefringence_at_589_nm": 0.425, "abbe_number": null, "onset_of_direct_absorption_at_1_per_μm_eV": 1.5, "onset_above_band_gap_eV": 0.53, "onset_of_direct_absorption_at_10_per_μm_eV": 1.67, "direct_absorption_at_589_nm_per_μm": 24, "efficiency_of_an_ideal_solar_cell_0.5_μm_thick_by_direct_absorption_percent": 20.0}, "structure": {"cell": {"a": 7.332, "c": 10.984}, "sites": [["Rb", "4d", 0, 0.5, 0.25], ["Ni", "2a", 0, 0, 0], ["Au", "2b", 0, 0, 0.5], ["Br", "4e", 0, 0, 0.2195], ["Br", "8h", 0.2528, 0.2528, 0]], "relaxed_in": "r²SCAN+U+rVV10 (U = 2.4 eV on Ni)", "starting_structure": "a calculated one from the Open Quantum Materials Database"}, "ground_state": {"method": "r²SCAN+U+rVV10", "program": "dft", "energy_above_hull_meV_per_atom": 74, "magnetic_order": "antiferromagnetic"}, "notes_on_the_results": {"notes": ["Every transition is moved up by 0.57 eV, which makes the least direct gap 1.03 eV, as in HSE06. The band gap in HSE06 is 0.98 eV, and without phonons nothing is absorbed between the two.", "The transition across r²SCAN+U+rVV10's least direct gap is forbidden or nearly so: its Kane energy 2|p|²/m is under 0.01 eV. The first transition at that point whose mean Kane energy is 1 eV or more lies 0.81 eV higher.", "Direct absorption that is under 1 per μm, but can still matter in a thick piece, begins at the least direct gap of 1.03 eV.", "The polarisations' onsets lie close together: their spread, from where one reaches 1 per μm to where all do, is 0.07 eV.", "Up to 8 eV, the mean ε₂, smoothed by 0.1 eV, has peaks of 8.4 at 2.4 eV and 1.8 at 4.4 eV.", "Light of 589 nm lies above the direct gap, so the index there is the real part of a complex one, which we haven't tested and which can change fast with the wavelength. The mean index doesn't rise from 656 nm to 486, where it is 3.12 and 2.08, so it has no Abbe number.", "Sunlight (AM1.5G) offers 49.5 mA/cm² above the band gap of 0.98 eV, of which a film 500 nm thick on a mirror, with no reflection at its front, absorbs 32.1. With only the radiative loss of a perfect absorber with that gap, a film's efficiency would be 20.0%. That is as uncertain as the absorption near the edge.", "The shift exceeds the gap that it corrects, so the strength of the absorption near the edge is uncertain. Where that absorption is strong, the index is uncertain too, even at long wavelengths. In a magnet one shift for all transitions is crude, and those within an ion's own shell, which colour many such crystals, are missing. If p, d or f levels of Au form a band edge, spin–orbit coupling mixes them, which can brighten a weak or forbidden transition, though not one that parity forbids."]}, "run_times": {"this_property": ["HSE06 single point with band energies (20 atoms, 18 k-points, bands at 6 k-points, spin-polarised): 56 s on 16 vCPUs (Intel Xeon).", "HSE06 single point with band energies (20 atoms, 18 k-points, bands at 6 k-points, spin-polarised): 58 s on 32 vCPUs (Intel Xeon).", "PBEsol+U single point, 2 runs (20 atoms, 4 k-points, spin-polarised): 11 to 12 s each on 4 vCPUs (Intel Xeon).", "PBEsol+U search for the lowest filling of the orbitals (20 atoms, 4 k-points, spin-polarised, light settings): 20 s on 4 vCPUs (Intel Xeon).", "r²SCAN+U+rVV10 single point with independent-particle optics (20 atoms, 64 k-points, 211 bands, k·p interpolation between the k-points, spin-polarised): 2.5 min on 16 vCPUs (Intel Xeon).", "r²SCAN+U+rVV10 single point with independent-particle optics (20 atoms, 64 k-points, 1 k-point for the optics, 36 empty bands, spin-polarised): 35 s on 16 vCPUs (Intel Xeon).", "Together these used 99 vCPU-minutes."]}}